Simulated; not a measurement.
{"formula": "HfZrTiNi3PdAs4", "space_group": "Pm", "property": "plasma frequency and Fermi velocity", "method": {"name": "r²SCAN", "program": "The DFT code and BoltzTraP2 26.3.1", "known_error": "In our tests on 28 metals, its plasma frequencies missed the measured ones by 13% in the median and were mostly too high, most of all in the magnets Fe and FeSn, at 1.7 and 2.6 times the measured."}, "notes": ["BoltzTraP2 interpolated the bands from 819 irreducible k-points. The sums over the Fermi surface are at 300 K, without spin–orbit coupling. The plasma frequency is Drude's, unscreened. All electrons are taken to have one mean free path λ, which isn't calculated. Correlations that make electrons heavier are left out."], "caution": "Some of these results are doubtful; see the notes after them.", "structure": {"cell": {"a": 6.479, "b": 3.787, "c": 7.184, "beta": 90.99}, "sites": [["Hf", "1a", 0, 0, 0], ["Zr", "1a", 0.4941, 0, 0.8497], ["Ti", "1b", 0.9403, 0.5, 0.3757], ["Ni", "1a", 0.0769, 0, 0.6267], ["Ni", "1a", 0.6162, 0, 0.2352], ["Ni", "1b", 0.8319, 0.5, 0.7409], ["Pd", "1b", 0.3192, 0.5, 0.1282], ["As", "1a", 0.2216, 0, 0.3331], ["As", "1a", 0.7125, 0, 0.5476], ["As", "1b", 0.2059, 0.5, 0.7765], ["As", "1b", 0.7142, 0.5, 0.0629]], "relaxed_in": "r²SCAN", "starting_structure": "a calculated one from the Open Quantum Materials Database"}, "values": {"plasma_frequency_eV": 1.05, "rms_fermi_velocity_1e5_m_per_s": 1.99, "resistivity_times_mean_free_path_1e-16_ohm_m2": 96.7, "lowest_plasma_frequency_eV": 0.81, "highest_plasma_frequency_eV": 1.16, "resistivity_times_mean_free_path_along_best_axis_1e-16_ohm_m2": 73.0, "resistivity_times_mean_free_path_along_worst_axis_1e-16_ohm_m2": 155}, "ground_state": {"method": "r²SCAN", "program": "dft", "energy_above_hull_meV_per_atom": 39, "magnetic_order": "none"}, "notes_on_the_results": {"notes": ["The plasma frequency is 1.16 eV along b, 1.14 at 5° from [10−1] and 0.81 at 11° from [101], with a root mean square of 1.05. On their own k-mesh, these sums have 0.17 states per eV and atom at the Fermi level.", "The resistivity times λ is 73.0 × 10⁻¹⁶ Ω m² along b, 92.0 at 6° from [10−1] and 155 at 12° from [101], with a harmonic mean of 96.7.", "In this method it has few carriers, whose number rests on a slight overlap of the bands, so these figures are only rough."]}, "run_times": {"this_property": ["r²SCAN single point with band energies, 5 runs (11 atoms, 252 k-points): from 34 s (bands at 124 k-points) to 72 s (bands at 819 k-points) on 16 vCPUs (Intel Xeon), summing to 4.2 min.", "BoltzTraP2, band interpolation and Boltzmann transport, 3 runs (11 atoms): from 2 s (4 bands, 124 irreducible k-points) to 3 s (5 bands, 819 irreducible k-points) on 4 vCPUs (AMD EPYC), summing to 7 s.", "Together these used 68 vCPU-minutes."]}}